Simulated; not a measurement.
{"formula": "La3Au3Sb4", "space_group": "I-43d", "property": "band gap under pressure", "method": {"name": "r²SCAN+rVV10, from cells of slightly less and more volume with the shape and atoms relaxed, at 0 K", "program": "dft", "known_error": "In our tests of r²SCAN on nine mostly stiff crystals without moments, the gap's dE/d ln V was on average 1.0 eV from the measured one and its dE/dP 7 meV per GPa, though a soft crystal's error per GPa can be many times that."}, "notes": ["The slopes leave out spin–orbit coupling, which can change them.", "The remaining notes are on the crystal's structure and ground state.", "Without spin–orbit coupling, a narrow gap in r²SCAN+rVV10 of a compound of Sb, Te, Hg or Tl can be too wide as well as too narrow.", "With spin–orbit coupling a gap in r²SCAN+rVV10 is usually too narrow, so it needn't be nearer the real one than the gap without."], "caution": "Some of these results are doubtful; see the notes after them.", "structure": {"cell": {"a": 10.158}, "sites": [["La", "12a", 0.375, 0, 0.25], ["Au", "12b", 0.875, 0, 0.25], ["Sb", "16c", 0.0846, 0.0846, 0.0846]], "relaxed_in": "r²SCAN+rVV10", "starting_structure": "a calculated one from the Materials Project"}, "values": {"gap_slope_with_pressure_meV_per_GPa": -3.0, "gap_slope_with_log_volume_eV": 0.24, "least_direct_gap_slope_with_log_volume_eV": -1.27, "hydrostatic_bulk_modulus_GPa": 81.9}, "ground_state": {"method": "r²SCAN+rVV10", "program": "dft", "energy_above_hull_meV_per_atom": 0, "band_gap_eV": 0.75, "band_gap_with_spin_orbit_eV": 0.64, "magnetic_order": "none"}, "notes_on_the_results": {"notes": ["With 2% less and more volume (steps of 0.02 in ln V), and the shape and atoms relaxed, the pressure changes by +1.72 and −1.56 GPa, which is a bulk modulus of 81.9 GPa.", "The r²SCAN+rVV10 gap changes by −8 meV when squeezed and by +2 meV when stretched, so dE/d ln V is 0.24 eV and dE/dP is −3.0 meV per GPa. The two sides differ, so that slope is rough.", "The least direct gap changes by +26 meV when squeezed and by −25 meV when stretched, so its dE/d ln V is −1.27 eV and its dE/dP is 15.5 meV per GPa.", "A slope of under 1 eV in the volume is within the method's error, so even its sign is unsure.", "The remaining notes are on the crystal's structure and ground state.", "The ground state's band edges weren't searched for again with spin–orbit coupling, so its gap with that may be too wide."]}, "run_times": {"this_property": ["r²SCAN+rVV10 relaxation in a fixed cell, 3 runs (20 atoms, 5×5×5 k-mesh): from 16 s (1 step) to 31 s (3 steps) on 16 vCPUs (AMD EPYC), summing to 76 s.", "r²SCAN+rVV10 single point with band energies, 5 runs (20 atoms, 4×4×4 k-mesh, bands at 9 k-points): 12 to 16 s each on 16 vCPUs (AMD EPYC), summing to 71 s.", "Together these used 39 vCPU-minutes."]}}